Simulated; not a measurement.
{"reaction": "TeHI → Te + HI", "what": "Reductive elimination of H–I from hydridoiodotellurium, in the gas", "about": "Each species is calculated as one uncharged molecule in vacuum, in its lowest form found, whatever its form in a real solid, liquid or vapour. Molecules are chosen to fill series, and some have never been made.", "series": ["Reductive elimination of H–I from MHI, in the gas", "Reductive elimination of H–X from TeHX, in the gas"], "method": {"program": "The DFT code, in Gaussian basis sets, with all electrons and scalar relativity (X2C).", "structures": "Shapes, conformers and spins were searched with the learned potential OrbMol-v2. The lowest few of each spin were then relaxed in PBE0-D3(BJ), which also gave the harmonic vibrations. That used x2c-TZVPPall on C and H, and the energies' basis on other atoms.", "energies": "Single points on those structures, each with a search for lower electronic states, in x2c-TZVPPall (quadruple zeta from K on) with added diffuse functions, and with no counterpoise correction. Open shells are unrestricted, and so is a singlet where that lowers it. Each species has the spin that is lowest in ωB97M-V, which is the main method. ωB97M(2) is a double hybrid.", "CCSD(T)": "On restricted Hartree–Fock orbitals, in x2c-TZVPPall, plus MP2's change on going to x2c-QZVPPall with added diffuse functions. Hf to Hg instead have cc-pwCVTZ-PP and cc-pwCVQZ-PP, with core potentials. The valence is correlated, with any shells just under it, and the rest is frozen. It isn't extrapolated to a complete basis.", "thermal_terms": "An ideal gas at 1 bar, of rigid rotors with PBE0-D3(BJ)'s unscaled harmonic vibrations. The entropy of modes under about 100 cm⁻¹ is damped by Grimme's formula. Only one conformer counts, so entropies and free energies of floppy molecules are rough. All the methods share these terms, and the spin–orbit shift.", "charges_and_bond_orders": "Intrinsic charges and spin populations come from the DFT code's own form of intrinsic atomic orbitals, and bond orders are Wiberg–Mayer indices in similar orbitals.", "spin_orbit_coupling": "Only degenerate radicals' first-order lowering is counted, from their PBE0 orbitals, or for a free atom from the DFT code's built-in PBE atom."}, "check_against_measurements": "This reaction counts as unchecked, as the check had too few cases like it. On 16 measured enthalpies of reductive elimination (of H2, CH4, SiH4 or a halogen, mostly from groups 13 and 14), ωB97M-V is off by a mean of 11 kJ/mol (3.7%), and passes the marks that were set beforehand.", "check_of_the_search": "Of 139 random reactions that were searched again, with 2.5 times the effort and other random starts, 0 of 263 species and 2 of 32 saddles came out over 4 kJ/mol lower. The largest fall in a barrier was 41 kJ/mol (13%). The reaction enthalpies moved by a mean of 0.1 kJ/mol (0.04%). That leaves out 1 whose repeat hadn't ended.", "doubts": ["Te has a degenerate ground state, whose spin–orbit lowering (about 27 kJ/mol to first order) is treated only roughly, and may be missed in part or wholly. Every method shares that error.", "Some of these results are doubtful; see the notes after them."], "products_less_reactants": {"enthalpy_at_298_K_kJ_per_mol": {"ωB97M-V": 130.6, "PBE0-D3(BJ)": 147.5, "r²SCAN-D4": 140.7, "ωB97M(2)": 139.7, "CCSD(T)": 132.5}, "agreement": "The 5 values agree on its sign. They span 17 kJ/mol, or 13% of ωB97M-V's.", "its_parts_kJ_per_mol": {"ωB97M-V electronic energy": 157.9, "spin–orbit shift": -26.6, "PBE0-D3(BJ) zero-point energy": -3.7, "heating to 298 K": 3.1}, "PBE0-D3(BJ)_entropy_at_298_K_J_per_mol_K": 97, "ωB97M-V_Gibbs_energy_at_1_bar_kJ_per_mol": {"298 K": 102, "500 K": 82, "700 K": 62}, "D3(BJ)_dispersion's_part_of_PBE0's_value_kJ_per_mol": 5.7}, "barrier": {"path": "One step, in the reactant's spin, in which a hydrogen moves from the centre to the ligand, which leaves. No other mechanism was searched, and one may be faster. No saddle in the product's spin was searched, nor the crossing to it, so the real rate may be higher or lower by powers of ten.", "search": "It's the lowest found in 16 tries with the learned potential OrbMol-v2, refined in PBE0-D3(BJ). It was followed downhill to both sides in PBE0-D3(BJ) too.", "check_against_measurements": "This reaction counts as unchecked, as the check had too few cases like it. A check on 9 measured activation energies (of β-hydride elimination from alkyls of B, Al and Ga, and of the decay of SiH4, Si2H6 and GeH4) missed its marks, as only 5 gave a saddle in PBE0. With ωB97M-V added for such saddles, 9 of the same cases give one, and ωB97M-V is off by a mean of 10 kJ/mol (6.3%), and most on Si2H6, whose saddle lies under its products. Its changes between like molecules are 83% off, and too few are clear for a verdict.", "notes": ["The saddle is a singlet, and leads to products of that spin or to their complex. Reaching the triplet product needs a change of spin, and a saddle in that spin may lie lower."], "from_the_separate_reactants_to_the_saddle_without_tunnelling": {"enthalpy_at_298_K_kJ_per_mol": {"ωB97M-V": 157.1, "PBE0-D3(BJ)": 160.4, "r²SCAN-D4": 152.8, "ωB97M(2)": 171.0}, "agreement": "The 4 values agree on its sign. They span 18 kJ/mol, or 12% of ωB97M-V's.", "no_value": {"CCSD(T)": "A species has opposed spins, which this run wasn't set up to hold."}, "its_parts_kJ_per_mol": {"ωB97M-V electronic energy": 188.4, "spin–orbit shift": -26.9, "PBE0-D3(BJ) zero-point energy": -4.9, "heating to 298 K": 0.4}, "PBE0-D3(BJ)_entropy_at_298_K_J_per_mol_K": 7, "ωB97M-V_Gibbs_energy_at_1_bar_kJ_per_mol": {"298 K": 155, "500 K": 155, "700 K": 156}, "D3(BJ)_dispersion's_part_of_PBE0's_value_kJ_per_mol": 0.0}, "saddle_in_PBE0-D3(BJ)": {"imaginary_wavenumber_cm⁻¹": 350, "breaking": [{"bond": "Te–H", "length_Å": 2.58, "order": 0.09}, {"bond": "Te–I", "length_Å": 3.24, "order": 0.42}], "forming": [{"bond": "I–H", "length_Å": 1.638, "order": 0.9}], "moving_hydrogen's_intrinsic_charge_e": 0.09, "centre's_intrinsic_charge_e": -0.15, "atoms_Å": "Te 0.000 0.000 0.000; H 1.134 -1.418 1.834; I 2.416 -1.937 0.956"}}, "rates": {"method": "Transition-state theory for this one path, with no tunnelling or recrossing. It's capped where the step or its reverse would outrun the collisions of hard spheres 5 Å across. No saddle in the product's spin was searched, nor the crossing to it, so the real rate may be higher or lower by powers of ten. It's the forward rate alone, in the high-pressure limit, so a small molecule at a reactor's pressure can be far slower, and a surface far faster. The rates aren't checked against measurements, and an error of 10 kJ/mol changes one 8-fold at 300 °C. The methods share their entropies, whose error can be tenfold too, and isn't in the spread.", "200 °C": {"log10_of_the_rate_per_s": {"ωB97M-V": -4.1, "PBE0-D3(BJ)": -4.5, "r²SCAN-D4": -3.6, "ωB97M(2)": -5.7}, "spread_across_methods_in_powers_of_ten": 2.0, "in_ωB97M-V": {"set_by": "the saddle", "ΔH_kJ_per_mol": 156, "log10_of_the_prefactor_of_exp(−ΔH/RT)_per_s": 13.1}}, "300 °C": {"log10_of_the_rate_per_s": {"ωB97M-V": -1.1, "PBE0-D3(BJ)": -1.4, "r²SCAN-D4": -0.7, "ωB97M(2)": -2.3}, "spread_across_methods_in_powers_of_ten": 1.7, "in_ωB97M-V": {"set_by": "the saddle", "ΔH_kJ_per_mol": 156, "log10_of_the_prefactor_of_exp(−ΔH/RT)_per_s": 13.1}}, "400 °C": {"log10_of_the_rate_per_s": {"ωB97M-V": 1.1, "PBE0-D3(BJ)": 0.8, "r²SCAN-D4": 1.4, "ωB97M(2)": 0.0}, "spread_across_methods_in_powers_of_ten": 1.4, "in_ωB97M-V": {"set_by": "the saddle", "ΔH_kJ_per_mol": 155, "log10_of_the_prefactor_of_exp(−ΔH/RT)_per_s": 13.1}}}, "species": [{"species": "TeHI", "name": "hydridoiodotellurium", "formula": "HITe", "spin": "singlet", "starts_relaxed": {"by the learned potential": 8, "by DFT, until clearly higher": 3}, "in_PBE0-D3(BJ)": {"bonds_to_the_centre": [{"ligand": "H", "count": 1, "distances_Å": {"Te–H": 1.66}, "bond_order": 0.98, "relaxed_force_constant_N_per_m": 270, "ligand's_intrinsic_charge_e": 0.0}, {"ligand": "I", "count": 1, "distances_Å": {"Te–I": 2.687}, "bond_order": 0.99, "relaxed_force_constant_N_per_m": 173, "ligand's_intrinsic_charge_e": -0.12}], "angles_degrees": {"H–Te–I": [94]}, "centre's_charge_e": {"intrinsic": 0.12, "Bader": 0.4}, "dipole_moment_D": 1.04, "highest_filled_level_eV": -6.46, "orbital_gap_eV": 3.64, "zero_point_energy_kJ_per_mol": 17.7, "entropy_at_298_K_J_per_mol_K": 292, "strongest_harmonic_infrared_bands_[cm⁻¹,km/mol]": [[215, 3], [606, 8], [2143, 25]], "atoms_Å": "Te 0.000 0.000 0.000; H -0.343 -0.376 1.580; I 2.218 -1.514 -0.061"}}, {"species": "Te", "name": "tellurium atom", "formula": "Te", "spin": "triplet", "⟨S²⟩_in_ωB97M-V": 2.003, "spins_tried": ["singlet", "triplet"], "electronic_energies_of_other_low_spins_over_this_one_kJ_per_mol": {"broken-symmetry singlet (a mixture of spins, with ⟨S²⟩ = 1.01 in ωB97M-V)": {"ωB97M-V": 29.7, "PBE0-D3(BJ)": 32.4, "r²SCAN-D4": 31.2, "ωB97M(2)": 35.5}}, "in_PBE0-D3(BJ)": {"centre's_intrinsic_spin_population": 2.0, "dipole_moment_D": 0.0, "highest_filled_level_eV": -6.29, "orbital_gap_eV": 2.26, "zero_point_energy_kJ_per_mol": 0.0, "entropy_at_298_K_J_per_mol_K": 183, "atoms_Å": "Te 0.000 0.000 0.000"}}, {"species": "HI", "name": "hydrogen iodide", "formula": "HI", "smiles": "I", "spin": "singlet"}], "notes_on_the_results": {"doubts": ["In ωB97M-V, the saddle is a mixture of spins (⟨S²⟩ is 0.83, against 0.00 for a pure singlet), and its energy isn't corrected for that."]}, "run_times": ["search over shapes, conformers and spins, with the learned potential OrbMol-v2, 2 runs (2 to 3 atoms): 10 to 13 s each on 4 vCPUs (AMD EPYC).", "PBE0-D3(BJ) relaxations and vibrations, in the DFT code, 3 runs (1 to 3 atoms): 9 to 96 s each on 4 vCPUs (AMD EPYC).", "single points in four functionals, with PBE0's charges and bond orders, in the DFT code, 5 runs (1 to 3 atoms): 8 to 122 s each on 4 vCPUs (AMD EPYC).", "PBE0 single points without and with spin–orbit coupling, in the DFT code, 4 runs (1 to 3 atoms): 3 to 88 s each on 4 vCPUs (AMD EPYC).", "CCSD(T) in a triple-zeta basis, and MP2 in a quadruple-zeta one, in the DFT code, 2 runs (3 atoms): 14 to 20 s each on 8 vCPUs (AMD EPYC, Intel Xeon).", "CCSD(T) in a triple-zeta basis, and MP2 in a quadruple-zeta one, in the DFT code, 2 runs (1 to 2 atoms): 3 to 10 s each on 4 vCPUs (AMD EPYC).", "search for the saddle point, with the learned potential OrbMol-v2 (3 atoms): 39 s on 4 vCPUs (AMD EPYC).", "PBE0-D3(BJ) saddle search and vibrations, in the DFT code (3 atoms): 436 s on 4 vCPUs (AMD EPYC)."]}